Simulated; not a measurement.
{"formula": "PbOsBr6", "space_group": "C2/c", "property": "effective masses", "method": {"name": "r²SCAN+rVV10 without spin–orbit coupling or phonons, as the bare bands' conductivity masses, averaged over each edge's carriers at 300 K", "program": "The DFT code and BoltzTraP2 26.3.1"}, "notes": ["A carrier's mass is the harmonic mean over directions.", "The distance to the next band is the least at one k-point, among the states within 0.1 eV of the edge.", "Spin–orbit coupling on its heavy atoms can change the masses markedly.", "The moments are held in their order, which a real crystal may have lost at 300 K. Another order, even of nearly the same energy, can halve or double a heavy mass.", "The remaining notes are on the crystal's structure and ground state.", "Without a U, the gap in r²SCAN+rVV10 of a compound with moments on an open d shell can be several times too narrow.", "The magnetic orders were compared without spin–orbit coupling, which is strong on Os, and can change which is lowest.", "r²SCAN+rVV10 can choose the wrong magnetic order, or give one to a crystal that really has none."], "caution": "Some of these results are doubtful; see the notes after them.", "values": {"electron_mass_mₑ": 7.6, "electron_masses_by_direction_mₑ": {"along b": 4.7, "at 11° from c": 8.3, "at 11° from the normal to the bc plane": 16}, "electron_density_of_states_mass_mₑ": 7.0, "effective_density_of_conduction_states_at_300_K_per_cm3": 4.6e+20, "distance_to_the_next_conduction_band_of_its_spin_eV": 0.0, "hole_mass_mₑ": 5.6, "hole_masses_by_direction_mₑ": {"at 6° from c": 3.0, "along b": 8.0, "at 6° from the normal to the bc plane": 14}, "hole_density_of_states_mass_mₑ": 5.1, "effective_density_of_valence_states_at_300_K_per_cm3": 2.9e+20, "distance_to_the_next_valence_band_of_its_spin_eV": 0.0}, "structure": {"cell": {"a": 9.954, "b": 8.431, "c": 11.024, "beta": 84.52}, "sites": [["Pb", "4e", 0, 0.0122, 0.25], ["Os", "4c", 0.25, 0.25, 0], ["Br", "8f", 0.0264, 0.332, 0.0894], ["Br", "8f", 0.1767, 0.2814, 0.7903], ["Br", "8f", 0.1786, 0.0337, 0.5033]], "relaxed_in": "r²SCAN+rVV10", "starting_structure": "a calculated one from the Alexandria database"}, "ground_state": {"method": "r²SCAN+rVV10", "program": "dft", "energy_above_hull_meV_per_atom": 6, "magnetic_order": "antiferromagnetic"}, "notes_on_the_results": {"notes": ["The gap of these bands, 0.53 eV, is well under HSE06's, 1.52, so their edges may be other states than the real ones, or have other shapes.", "The magnetic cell is twice as large as the crystal's primitive cell. That folds the bands, so the next band can be the same one, brought from another wavevector.", "The remaining notes are on the crystal's structure and ground state.", "The crystal's relaxation moved far from the starting structure.", "The ground state's band edges weren't searched for again with spin–orbit coupling, so its gap with that may be too wide."], "on_the_method": {"known_error": "We have no test on magnets or on bands as narrow as its electrons' and holes', whose masses depend strongly on the functional, and whose real carriers often hop as small polarons."}}, "run_times": {"this_property": ["r²SCAN+rVV10 single point with band energies, 8 runs (32 atoms, 48 k-points, spin-polarised): from 22 s (bands at 2 k-points) to 5.0 min (bands at 160 k-points) on 16 vCPUs, summing to 21 min.", "BoltzTraP2, band interpolation and Boltzmann transport (32 atoms, 16 bands, 219 irreducible k-points): 4 s on 4 vCPUs (AMD EPYC).", "Together these used 5.5 vCPU-hours."]}}